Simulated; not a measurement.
{"formula": "BaAgW2O8", "space_group": "P-1", "property": "band gap", "method": {"name": "HSE06, without phonons or spin–orbit coupling, but for the values that name the coupling", "program": "dft", "known_error": "We have no test on such magnets, and in our tests on 44 magnetic insulators of 3d metals HSE06 missed the measured gap by 0.7 eV on average."}, "notes": ["Whether the gap is direct is judged in the zone of the magnetic cell, which is twice as large as the crystal's primitive cell and folds its bands.", "That is with the moments along c, and is only an estimate, since a magnet's band edges may be other states in the two methods.", "The remaining notes are on the crystal's structure and ground state.", "r²SCAN can choose the wrong magnetic order, or give one to a crystal that really has none."], "structure": {"cell": {"a": 4.965, "b": 6.244, "c": 6.738, "alpha": 108.26, "beta": 91.32, "gamma": 110.83}, "sites": [["Ag", "1a", 0, 0, 0], ["Ba", "1f", 0.5, 0, 0.5], ["W", "2i", 0.2476, 0.5222, 0.8453], ["O", "2i", 0.1355, 0.676, 0.1601], ["O", "2i", 0.2258, 0.7853, 0.797], ["O", "2i", 0.285, 0.3461, 0.5961], ["O", "2i", 0.3519, 0.3113, 0.0043]], "relaxed_in": "r²SCAN", "starting_structure": "a calculated one from the Alexandria database"}, "values": {"band_gap_eV": 1.63, "gap_type": "indirect", "least_direct_gap_eV": 1.91, "band_gap_with_spin_orbit_eV": 1.63, "sizes_of_the_largest_moments_within_atomic_spheres_μB": {"Ag": 0.49}}, "ground_state": {"method": "r²SCAN", "program": "dft", "energy_above_hull_meV_per_atom": 40, "band_gap_eV": 0.41, "band_gap_with_spin_orbit_eV": 0.41, "magnetic_order": "antiferromagnetic"}, "notes_on_the_results": {"notes": ["Spin–orbit coupling doesn't change the gap in r²SCAN on this structure, and so is taken not to change HSE06's."]}, "run_times": {"this_property": ["HSE06 single point with band energies (24 atoms, 18 k-points, bands at 9 k-points, spin-polarised): 77 s on 16 vCPUs (AMD EPYC)."]}}